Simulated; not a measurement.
{"formula": "MgNiPd2", "space_group": "P4/mmm", "property": "relaxed structure and formation energy", "method": {"name": "r²SCAN", "program": "dft", "known_error": "On magnetic metals in our tests, it missed measured formation enthalpies by 0.08 eV per atom and volumes by 2% on average. Its competing phases and elements may have used any of our builds. Put on one zero, their energies agreed within 0.13 meV per atom in nine of ten, but about one magnetic run in fifty ended in another state."}, "notes": ["A learned potential took the relaxation's first steps, and DFT finished it. No distortion of lower symmetry was looked for, except any that an order of spins or orbitals brings, so the crystal may be unstable against one.", "The hull is built from a list of measured and predicted phases of these elements, in the same method. Most of those were relaxed by a learned potential and then loosely by DFT, which in a few left the potential's cell as it was.", "In our tests the cohesive energies of 22 transition metals missed by 0.4 eV per atom on average, and a compound carries its elements' errors in proportion.", "The states at the Fermi level are averaged over about 0.1 eV.", "The formation energy is relative to hcp Mg, ferromagnetic fcc Ni and fcc Pd (ferromagnetic in r²SCAN, unlike the real metal; the moments lower that metal by about 10 meV per Pd atom).", "r²SCAN can give a metal moments that are too large, or that the real one lacks, and can choose the wrong order."], "structure": {"cell": {"a": 4.286, "c": 3.053}, "sites": [["Mg", "1a", 0, 0, 0], ["Ni", "1c", 0.5, 0.5, 0], ["Pd", "2e", 0, 0.5, 0.5]], "relaxed_in": "r²SCAN", "before_relaxation": {"source": "a calculated one from the Alexandria database", "space_group": "P4/mmm", "cell": {"a": 4.377, "c": 3.013}, "sites": [["Mg", "1a", 0, 0, 0], ["Ni", "1c", 0.5, 0.5, 0], ["Pd", "2e", 0, 0.5, 0.5]]}}, "values": {"formation_energy_eV_per_atom": -0.347, "energy_above_hull_meV_per_atom": 94, "cohesive_energy_eV_per_atom": 3.99, "band_gap_eV": 0.0, "states_at_fermi_level_per_eV_per_atom": 0.42, "unenhanced_sommerfeld_coefficient_mJ_per_K2_per_mol_of_atoms": 1.0, "density_g_per_cm3": 8.76, "volume_Å3_per_atom": 14.02, "magnetic_order": "antiferromagnetic", "kind_of_order_is_decided_in_this_method": true, "net_moment_μB_per_formula_unit": 0.0, "dimensions_of_bonding": 3, "is_polar": false, "nearest_neighbours_Å": {"Mg–Pd": 2.63, "Ni–Pd": 2.63}, "neighbours": {"Mg": "8 Pd at 2.63 Å, 4 Ni at 3.03 Å and 2 Mg at 3.05 Å", "Ni": "8 Pd at 2.63 Å, 4 Mg at 3.03 Å and 2 Ni at 3.05 Å", "Pd": "4 Mg at 2.63 Å, 4 Ni at 2.63 Å and 6 Pd (4 at 3.03 and 2 at 3.05 Å)"}, "lowest_mixture_of_other_formulas": [{"formula": "MgPd2", "space_group": "Pnma", "share_of_atoms": 0.75, "formation_energy_eV_per_atom": -0.587, "structure_is_from": "the Materials Project"}, {"formula": "Ni", "share_of_atoms": 0.25}], "energy_above_that_mixture_meV_per_atom": 94}, "notes_on_the_results": {"notes": ["Another structure of this formula, one built by analogy with a form of MgMnPd₂, in space group Fm-3m, lies 14 meV per atom above the crystal."]}, "run_times": {"relaxation_and_ground_state": ["The learned potential PET-OMat, first guess at the structure, which DFT may not use (4 atoms): 10 s on 4 vCPUs (AMD EPYC).", "r²SCAN single point, 13 runs: from 9 s (4 atoms, 784 k-points, light settings) to 54 s (16 atoms, 196 k-points, spin-polarised, light settings) on 4 vCPUs (Intel Xeon), summing to 5.2 min.", "r²SCAN single point, 2 runs (spin-polarised): 15 s (16 atoms, 256 k-points, light settings) and 18 s (8 atoms, 1,872 k-points) on 16 vCPUs.", "r²SCAN relaxation (4 atoms, 648 k-points, spin-polarised, 6 steps): 30 s on 4 vCPUs (Intel Xeon).", "r²SCAN relaxation, 3 runs (spin-polarised): from 23 s (4 atoms, 3,630 k-points, 5 steps) to 40 s (4 atoms, 3,744 k-points, 6 steps) on 16 vCPUs (Intel Xeon), summing to 99 s.", "r²SCAN single point with band energies (8 atoms, 1,872 k-points, bands at 198 k-points, spin-polarised): 18 s on 16 vCPUs (AMD EPYC).", "Together these used 63 vCPU-minutes."]}}